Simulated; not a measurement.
{"formula": "La4RuCu", "space_group": "C2/c", "property": "Bader charges", "method": {"name": "r²SCAN, with Bader's analysis of the density", "program": "our DFT code", "known_error": "In our tests on over 100 crystals, our DFT code's and VASP's mean charges of an element differed by 0.01 e in the median, and by about 0.3 e at most, in perchlorates, where our DFT code's match a calculation with all the electrons."}, "notes": ["Sites are numbered by element in the order of the structure's list, and are given only where an element's atoms differ by 0.05 e or more.", "A Bader charge is not an oxidation state: in a salt it's usually smaller, and in an alloy it also counts how the atoms share the space.", "Our own script averages the atoms' charges, and gives any maximum of the density on a bond between two like atoms of a non-metal or metalloid to those atoms.", "Electrons between the atoms, as in an electride, count as an atom's unless the density has a maximum there."], "caution": "The crystal's structure or ground state is in some doubt; see the notes after the results.", "structure": {"cell": {"a": 9.12, "b": 14.259, "c": 7.175, "beta": 128.26}, "sites": [["La", "8f", 0.1782, 0.2385, 0.1837], ["La", "8f", 0.2426, 0.0148, 0.7908], ["Ru", "4e", 0, 0.1182, 0.25], ["Cu", "4e", 0, 0.6247, 0.25]], "relaxed_in": "r²SCAN", "starting_structure": "a calculated one from the Alexandria database"}, "values": {"mean_charges_e": {"La": 0.94, "Ru": -2.03, "Cu": -1.75}, "charges_of_unlike_sites_e": {"La1": 0.91, "La2": 0.98}, "mean_basin_volumes_Å3": {"La": 29.2, "Ru": 34.2, "Cu": 32.3}}, "ground_state": {"method": "r²SCAN", "program": "our DFT code", "energy_above_hull_meV_per_atom": 82, "magnetic_order": "none"}, "notes_on_the_results": {"notes": ["The remaining notes are on the crystal's structure and ground state.", "The crystal's relaxation moved far from the starting structure."]}, "run_times": {"this_property": ["Our DFT code, r²SCAN single point with Bader charges (12 atoms, 288 k-points): 44 s on 16 vCPUs (Intel Xeon)."]}}